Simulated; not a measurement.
{"formula": "CsAgMnCl4", "space_group": "P2_1/m", "property": "altermagnetism and spin splitting", "method": {"name": "r²SCAN+U+rVV10 (U = 1.7 eV on Mn)", "program": "dft", "known_error": "Its classing of a given order agreed with a second analysis for all 137 antiferromagnets in our tests, so it is as sure as the calculated order and structure."}, "notes": ["The remaining notes are on the crystal's structure and ground state.", "In our tests on five chlorides and bromides, the gap in r²SCAN with a U was up to 1.5 eV too narrow.", "r²SCAN+U+rVV10 can choose the wrong magnetic order, or give one to a crystal that really has none."], "values": {"is_altermagnet": false, "largest_spin_moment_within_a_sphere_μB": 4.29}, "structure": {"cell": {"a": 6.171, "b": 7.1, "c": 9.223, "beta": 103.97}, "sites": [["Cs", "2e", 0.2686, 0.25, 0.4209], ["Ag", "2e", 0.633, 0.25, 0.983], ["Mn", "2e", 0.1361, 0.25, 0.8171], ["Cl", "2e", 0.0602, 0.25, 0.0528], ["Cl", "2e", 0.8315, 0.25, 0.608], ["Cl", "4f", 0.3843, -0.0001, 0.7884]], "relaxed_in": "r²SCAN+U+rVV10 (U = 1.7 eV on Mn)", "starting_structure": "a calculated one from the Alexandria database"}, "ground_state": {"method": "r²SCAN+U+rVV10", "program": "dft", "energy_above_hull_meV_per_atom": 78, "magnetic_order": "antiferromagnetic"}, "notes_on_the_results": {"notes": ["In the calculated order, spins are opposed in all of the Mn–Mn pairs at 5.43 Å and in all at 6.07 Å. The real crystal's pattern can be another.", "It isn't an altermagnet, since an inversion takes one spin's atoms to the other's, which makes the two spins' bands the same at every k-point. None of the orders that were searched is one."]}}